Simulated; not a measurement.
{"formula": "BiCmO2Cl2", "space_group": "P4mm", "property": "refractive index and optical absorption", "method": {"name": "r²SCAN by independent particles, moved to HSE06's gap, without excitons, local fields, phonons or spin–orbit coupling", "program": "dft", "known_error": "We have no test on magnets, and in our tests on 54 other crystals with direct gaps over 1.2 eV, it missed the refractive index measured below the gap by 3% on average."}, "notes": ["Spin–orbit coupling, which is left out, narrows the band gap by an estimated 0.79 eV, and may move the onsets by as much. A solar cell's efficiency could be far from this one.", "The onsets share the error of HSE06's gap. We have no test on such magnets, and in our tests on four magnetic dioxides of actinides HSE06 missed the measured gap by 0.3 eV on average.", "The remaining notes are on the crystal's structure and ground state.", "Nearly all the compounds of Cm from which the hull is built are copies of like elements' compounds, so a missing competing phase is likelier than usual.", "With spin–orbit coupling a gap in r²SCAN is usually too narrow, so it needn't be nearer the real one than the gap without.", "r²SCAN can choose the wrong magnetic order, or give one to a crystal that really has none."], "structure": {"cell": {"a": 3.941, "c": 7.105}, "sites": [["Bi", "1a", 0, 0, 0], ["Cm", "1b", 0.5, 0.5, 0.3472], ["O", "2c", 0.5, 0, 0.1647], ["Cl", "1a", 0, 0, 0.5091], ["Cl", "1b", 0.5, 0.5, 0.7829]], "relaxed_in": "r²SCAN", "starting_structure": "a guess, made by putting other elements into another crystal's structure, with its cell estimated from like compounds, by learned potentials and a fit to DFT's volumes"}, "values": {"refractive_index_at_long_wavelengths": 2.21, "electronic_permittivity": 4.9, "refractive_index_at_589_nm": 2.28, "refractive_index_at_589_nm_by_polarisation": {"across c": 2.3, "along c": 2.23}, "birefringence_at_long_wavelengths": 0.072, "birefringence_at_589_nm": 0.077, "abbe_number": 26, "onset_of_direct_absorption_at_1_per_μm_eV": 4.01, "onset_above_band_gap_eV": 0.38, "onset_of_direct_absorption_at_10_per_μm_eV": 5.06, "direct_absorption_at_589_nm_per_μm": 0, "efficiency_of_an_ideal_solar_cell_0.5_μm_thick_by_direct_absorption_percent": 0.0}, "ground_state": {"method": "r²SCAN", "program": "dft", "energy_above_hull_meV_per_atom": 0, "magnetic_order": "antiferromagnetic"}, "notes_on_the_results": {"notes": ["Every transition is moved up by 0.74 eV, which makes the least direct gap 3.89 eV, as in HSE06. The band gap in HSE06 is 3.64 eV, and without phonons nothing is absorbed between the two.", "The transition across r²SCAN's least direct gap is allowed: its Kane energy 2|p|²/m is 1.81 eV, as a mean over polarisations (0.00 across c and 5.4 along c). That is summed over the 2 transitions within about 0.03 eV of the lowest.", "Some polarisation reaches 1 per μm at 3.90 eV, and at 4.40 eV all of them do, a spread of 0.50 eV. By axis, it is first reached at 4.40 eV across c and 3.90 eV along c.", "Up to 11 eV, the mean ε₂, smoothed by 0.1 eV, has a peak of 9.2 at 7.5 eV.", "In a magnet one shift for all transitions is crude, and those within an ion's own shell, which colour many such crystals, are missing. If p, d or f levels of Bi and Cm form a band edge, spin–orbit coupling mixes them, which can shrink the spread between polarisations. r²SCAN misplaces the f levels of Cm, so the transitions from or to them are unreliable.", "The remaining notes are on the crystal's structure and ground state.", "Without spin–orbit coupling, a wide gap in r²SCAN of an oxide of Bi is typically within about 10% of the measured edge of absorption."]}, "run_times": {"this_property": ["HSE06 single point with band energies (12 atoms, 32 k-points, bands at 2 k-points, spin-polarised): 76 s on 16 vCPUs (Intel Xeon).", "r²SCAN single point with independent-particle optics, 2 runs (12 atoms, 200 k-points, spin-polarised): 3.8 min (1 k-point for the optics, 46 empty bands) and 27 min (68 empty bands, k·p interpolation between the k-points) on 4 vCPUs (Intel Xeon).", "Together these used 2.4 vCPU-hours."]}}